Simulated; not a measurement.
{"series": "Ions by the loss of NMe2 from InMeₙ(NMe2), in the gas", "what_changes": "the number of Me ligands, n", "about": "These values are gathered from the members' own records, and the series may have further members that aren't given here. A pair of members is compared in the methods that have both. The methods disagree on it if two put it in opposite orders, each by more than any stated margin, and it's otherwise too close to tell if one is within that margin. Signs are counted likewise. A percentage is null where the mean size is within the margin. Agreement between methods doesn't show that they're right.", "quantities": [{"quantity": "the threshold at 0 K of dissociative attachment, with the electron on what is lost, in eV", "methods_and_checks": ["A threshold is the least energy that an electron has to bring for the parts at rest, with no barrier or resonance calculated, and a negative one means that the step gives out energy. Single points in PySCF, in a triple-zeta basis with diffuse functions (quadruple zeta for CCSD(T)), on ωB97X-D3(BJ) structures, with a shared spin–orbit shift and, unless the value is vertical, zero-point energy. A member may never have been made. Each ion has the lowest form that any start reached. Other isomers weren't searched for, and may lie lower. Thresholds of attachment aren't checked against measurements."], "members": [{"member": "e⁻ + In(NMe2) → In + NMe2⁻", "ωB97M-V": 1.95, "PBE0-D3(BJ)": 1.96, "r²SCAN-D4": 1.92, "B2GP-PLYP-D3(BJ)": 2.1, "CCSD(T)": 2.02}, {"member": "e⁻ + InMe(NMe2) → InMe + NMe2⁻", "ωB97M-V": 0.56, "PBE0-D3(BJ)": 0.62, "r²SCAN-D4": 0.66, "B2GP-PLYP-D3(BJ)": 0.6, "CCSD(T)": 0.57}, {"member": "e⁻ + InMe2(NMe2) → InMe2 + NMe2⁻", "ωB97M-V": 2.22, "PBE0-D3(BJ)": 2.14, "r²SCAN-D4": 2.03, "B2GP-PLYP-D3(BJ)": 2.26, "CCSD(T)": 2.29}], "agreement": {"margin": 0.05, "all methods": {"on_each_member's_sign": {"agree": 3, "disagree": 0}, "on_each_pair's_order": {"agree": 3, "disagree": 0}}, "PBE0-D3(BJ) against ωB97M-V": {"on_each_member's_sign": {"agree": 3, "disagree": 0}, "on_each_pair's_order": {"agree": 3, "disagree": 0}, "mean_difference": -0.00333, "mean_absolute_difference_as_percent_of_the_mean_size": 3.2, "mean_absolute_difference_in_changes_between_members_as_percent_of_their_mean_size": 8.4}, "r²SCAN-D4 against ωB97M-V": {"on_each_member's_sign": {"agree": 3, "disagree": 0}, "on_each_pair's_order": {"agree": 3, "disagree": 0}, "mean_difference": -0.04, "mean_absolute_difference_as_percent_of_the_mean_size": 6.8, "mean_absolute_difference_in_changes_between_members_as_percent_of_their_mean_size": 17.5}, "B2GP-PLYP-D3(BJ) against ωB97M-V": {"on_each_member's_sign": {"agree": 3, "disagree": 0}, "on_each_pair's_order": {"agree": 3, "disagree": 0}, "mean_difference": 0.0767, "mean_absolute_difference_as_percent_of_the_mean_size": 4.9, "mean_absolute_difference_in_changes_between_members_as_percent_of_their_mean_size": 6.6}, "CCSD(T) against ωB97M-V": {"on_each_member's_sign": {"agree": 3, "disagree": 0}, "on_each_pair's_order": {"agree": 3, "disagree": 0}, "mean_difference": 0.05, "mean_absolute_difference_as_percent_of_the_mean_size": 3.2, "mean_absolute_difference_in_changes_between_members_as_percent_of_their_mean_size": 3.6}}}, {"quantity": "the threshold at 0 K of dissociative ionisation, in eV", "methods_and_checks": ["A threshold is the least energy that an electron has to bring for the parts at rest, with no barrier or resonance calculated, and a negative one means that the step gives out energy. Single points in PySCF, in a triple-zeta basis with diffuse functions (quadruple zeta for CCSD(T)), on ωB97X-D3(BJ) structures, with a shared spin–orbit shift and, unless the value is vertical, zero-point energy. A member may never have been made. Each ion has the lowest form that any start reached. Other isomers weren't searched for, and may lie lower. The check that follows covers only the members that are marked as within it. On 16 measured thresholds of dissociative ionisation (of halomethanes, three hydrides and three carbonyls), ωB97M-V is off by a mean of 0.25 eV (2.1%), which passes the limit of 3% that was set beforehand, as do its trends."], "members": [{"member": "e⁻ + In(NMe2) → In⁺ + NMe2 + 2 e⁻", "ωB97M-V": 8.18, "PBE0-D3(BJ)": 8.18, "r²SCAN-D4": 8.24, "B2GP-PLYP-D3(BJ)": 8.29, "CCSD(T)": 8.28}, {"member": "e⁻ + InMe(NMe2) → InMe⁺ + NMe2 + 2 e⁻", "ωB97M-V": 8.43, "PBE0-D3(BJ)": 8.31, "r²SCAN-D4": 8.31, "B2GP-PLYP-D3(BJ)": 8.39, "CCSD(T)": 8.5}, {"member": "e⁻ + InMe2(NMe2) → InMe2⁺ + NMe2 + 2 e⁻", "ωB97M-V": 8.51, "PBE0-D3(BJ)": 8.35, "r²SCAN-D4": 8.32, "B2GP-PLYP-D3(BJ)": 8.51, "CCSD(T)": 8.65}], "agreement": {"margin": 0.05, "all methods": {"on_each_member's_sign": {"agree": 3, "disagree": 0}, "on_each_pair's_order": {"agree": 2, "disagree": 0, "too_close_to_tell": 1}}, "PBE0-D3(BJ) against ωB97M-V": {"on_each_member's_sign": {"agree": 3, "disagree": 0}, "on_each_pair's_order": {"agree": 2, "disagree": 0, "too_close_to_tell": 1}, "mean_difference": -0.0933, "mean_absolute_difference_as_percent_of_the_mean_size": 1.1, "mean_absolute_difference_in_changes_between_members_as_percent_of_their_mean_size": 48.5}, "r²SCAN-D4 against ωB97M-V": {"on_each_member's_sign": {"agree": 3, "disagree": 0}, "on_each_pair's_order": {"agree": 2, "disagree": 0, "too_close_to_tell": 1}, "mean_difference": -0.0833, "mean_absolute_difference_as_percent_of_the_mean_size": 1.5, "mean_absolute_difference_in_changes_between_members_as_percent_of_their_mean_size": 75.8}, "B2GP-PLYP-D3(BJ) against ωB97M-V": {"on_each_member's_sign": {"agree": 3, "disagree": 0}, "on_each_pair's_order": {"agree": 3, "disagree": 0}, "mean_difference": 0.0233, "mean_absolute_difference_as_percent_of_the_mean_size": 0.6, "mean_absolute_difference_in_changes_between_members_as_percent_of_their_mean_size": 45.5}, "CCSD(T) against ωB97M-V": {"on_each_member's_sign": {"agree": 3, "disagree": 0}, "on_each_pair's_order": {"agree": 3, "disagree": 0}, "mean_difference": 0.103, "mean_absolute_difference_as_percent_of_the_mean_size": 1.2, "mean_absolute_difference_in_changes_between_members_as_percent_of_their_mean_size": 21.2}}}, {"quantity": "the threshold at 0 K of dissociative attachment, with the electron on what remains, in eV", "methods_and_checks": ["A threshold is the least energy that an electron has to bring for the parts at rest, with no barrier or resonance calculated, and a negative one means that the step gives out energy. Single points in PySCF, in a triple-zeta basis with diffuse functions (quadruple zeta for CCSD(T)), on ωB97X-D3(BJ) structures, with a shared spin–orbit shift and, unless the value is vertical, zero-point energy. A member may never have been made. Each ion has the lowest form that any start reached. Other isomers weren't searched for, and may lie lower. Thresholds of attachment aren't checked against measurements."], "members": [{"member": "e⁻ + In(NMe2) → In⁻ + NMe2", "note": "One determinant may give only part of the spin–orbit lowering of the free In⁻, so thresholds that produce it may be too high.", "ωB97M-V": 2.18, "PBE0-D3(BJ)": 1.98, "r²SCAN-D4": 1.87, "B2GP-PLYP-D3(BJ)": 2.33, "CCSD(T)": 2.23}, {"member": "e⁻ + InMe(NMe2) → InMe⁻ + NMe2", "ωB97M-V": 0.92, "PBE0-D3(BJ)": 0.8, "r²SCAN-D4": 0.76, "B2GP-PLYP-D3(BJ)": 0.96, "CCSD(T)": 0.93}, {"member": "e⁻ + InMe2(NMe2) → InMe2⁻ + NMe2", "ωB97M-V": 1.46, "PBE0-D3(BJ)": 1.38, "r²SCAN-D4": 1.26, "B2GP-PLYP-D3(BJ)": 1.49, "CCSD(T)": 1.48}], "agreement": {"margin": 0.05, "all methods": {"on_each_member's_sign": {"agree": 3, "disagree": 0}, "on_each_pair's_order": {"agree": 3, "disagree": 0}}, "PBE0-D3(BJ) against ωB97M-V": {"on_each_member's_sign": {"agree": 3, "disagree": 0}, "on_each_pair's_order": {"agree": 3, "disagree": 0}, "mean_difference": -0.133, "mean_absolute_difference_as_percent_of_the_mean_size": 8.8, "mean_absolute_difference_in_changes_between_members_as_percent_of_their_mean_size": 9.5}, "r²SCAN-D4 against ωB97M-V": {"on_each_member's_sign": {"agree": 3, "disagree": 0}, "on_each_pair's_order": {"agree": 3, "disagree": 0}, "mean_difference": -0.223, "mean_absolute_difference_as_percent_of_the_mean_size": 14.7, "mean_absolute_difference_in_changes_between_members_as_percent_of_their_mean_size": 11.9}, "B2GP-PLYP-D3(BJ) against ωB97M-V": {"on_each_member's_sign": {"agree": 3, "disagree": 0}, "on_each_pair's_order": {"agree": 3, "disagree": 0}, "mean_difference": 0.0733, "mean_absolute_difference_as_percent_of_the_mean_size": 4.8, "mean_absolute_difference_in_changes_between_members_as_percent_of_their_mean_size": 9.5}, "CCSD(T) against ωB97M-V": {"on_each_member's_sign": {"agree": 3, "disagree": 0}, "on_each_pair's_order": {"agree": 3, "disagree": 0}, "mean_difference": 0.0267, "mean_absolute_difference_as_percent_of_the_mean_size": 1.8, "mean_absolute_difference_in_changes_between_members_as_percent_of_their_mean_size": 3.2}}}]}